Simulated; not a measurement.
{"formula": "Sc4RuCu2In", "space_group": "R-3m", "property": "orbital make-up of the electronic states", "method": {"name": "r²SCAN, with Löwdin's projections of the states", "program": "our DFT code", "known_error": "In our tests on 61 crystals, our DFT code and VASP agreed within 0.05 eV on a centre and 1 point on a share nine times in ten, but another choice of orbitals often changes a share by 10 to 60% of itself, and typically moves a centre by 0.1 eV, or by 0.3 for an early metal's d and 0.7 for a metal's p."}, "notes": ["Our DFT code projects the states on free atoms' orbitals, made orthogonal by Löwdin's method, and our own script averages over energy, so counts and shares are approximate.", "A shell's centre is the mean energy of the middle 80% of its filled states, over all its element's atoms, and its marks are the means around their 10% and 90% points. Its count includes its share of the bonds, so a formally empty shell has one too.", "Energies are from the Fermi level, and states are counted down to −12 eV, or −17 for Sc 3d, In 5s and In 5p. A shell may have gaps between its marks, so its centre is a mean and needn't be a level. Weight in a distant band can pull a mark far out, and the centre too.", "Densities of states are of both spins, and are converged to about 5%, except beside narrow peaks and in dips. Those at the Fermi level are averaged over about 0.1 eV, so beside a steep edge they take in its tail.", "The rest of the states lies in shells that aren't named, such as most elements' outer s, or in no orbital, as between the atoms. Most metals' empty p shells aren't projected on, so their neighbours' counts and shares take in part of that weight.", "The d shell of Sc is wide enough to take in part of the neighbours' states, so its weight in the filled states and at the Fermi level can be too high.", "These states are calculated without spin–orbit coupling, which would split In 5p."], "structure": {"cell": {"a": 4.68, "c": 22.999}, "sites": [["Sc", "6c", 0, 0, 0.1151], ["Sc", "6c", 0, 0, 0.3679], ["Ru", "3a", 0, 0, 0], ["Cu", "6c", 0, 0, 0.2465], ["In", "3b", 0, 0, 0.5]], "relaxed_in": "r²SCAN", "starting_structure": "a calculated one from the Alexandria database"}, "values": {"filled_shells": {"Sc 3d": {"electrons_per_atom": 1.9, "centre_eV": -1.94, "lower_mark_eV": -4.0, "upper_mark_eV": -0.3}, "Ru 4d": {"electrons_per_atom": 7.6, "centre_eV": -2.14, "lower_mark_eV": -3.4, "upper_mark_eV": -1.4}, "Cu 3d": {"electrons_per_atom": 9.7, "centre_eV": -3.2, "lower_mark_eV": -3.5, "upper_mark_eV": -2.4}, "In 5s": {"electrons_per_atom": 1.3, "centre_eV": -6.03, "lower_mark_eV": -7.5, "upper_mark_eV": -2.7}, "In 5p": {"electrons_per_atom": 2.9, "centre_eV": -2.26, "lower_mark_eV": -4.7, "upper_mark_eV": -0.6}}, "states_at_the_fermi_level_per_eV_per_atom": 0.57, "mean_states_per_eV_per_atom_in_ranges_from_the_fermi_level": {"−1.5 to 0 eV": 0.57, "−0.3 to 0 eV": 0.46, "0 to 0.3 eV": 0.61, "0 to 1.5 eV": 0.64}, "shares_at_the_fermi_level_percent": {"Sc 3d": 60, "Ru 4d": 6, "Cu 3d": 5, "In 5p": 5, "In 5s": 1, "the rest": 23}, "states_at_the_fermi_level_per_eV_per_atom_of_its_element": {"Sc 3d": 0.69, "Ru 4d": 0.25, "Cu 3d": 0.12, "In 5s": 0.024, "In 5p": 0.24}}, "ground_state": {"method": "r²SCAN", "program": "our DFT code", "energy_above_hull_meV_per_atom": 30, "magnetic_order": "none"}, "notes_on_the_results": {"notes": ["Within 1.5 eV of the Fermi level the density of states, per eV and atom and averaged over about 0.1 eV, is highest (1.42) at the upper end of that range. Within 1.5 eV of the Fermi level it is lowest (0.27) at +1.00 eV."]}, "run_times": {"this_property": ["Our DFT code, r²SCAN single point with density of states (8 atoms, 9×9×9 k-mesh, 17×17×17 k-mesh for the density of states): 32 s on 16 vCPUs (AMD EPYC)."]}}